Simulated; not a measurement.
{"formula": "Sr2H3I", "space_group": "P-3m1", "property": "surface energy and band edges", "of": {"face": "(0 0 0 1)", "termination": "half a plane of I, with Sr at 2.47 Å beneath it as cut"}, "method": {"name": "r²SCAN on a slab, with HSE06 for the band edges that are marked so", "program": "dft", "known_error": "In our tests on ten faces, ionisation energies were on average 0.4 eV off in HSE06 and 0.8 in r²SCAN, and up to 1.1 and 1.7 too low (MgO), and seven faces' affinities 0.3 and 0.4 eV off on average, and up to 0.9 and 1.2; the surface energy is untested."}, "notes": ["The band edges are the crystal's own, and leave out the face's states in the gap.", "The cut leaves half of one plane on each side, and a face that ends in a whole plane can have very different values.", "The cut breaks 19.3 Sr–I (3.47 Å) bonds per nm², for the two new faces together.", "The slab is bare and stoichiometric. A learned potential (PET-OMat) chose its cut and starting positions, from which r²SCAN relaxed it, with its middle held. A reconstruction may have been missed.", "The values leave out spin–orbit coupling.", "The remaining notes are on the crystal's structure and ground state.", "The gap in r²SCAN is typically 20 to 30% too narrow, by our tests."], "structure": {"cell": {"a": 4.237, "c": 7.672}, "sites": [["Sr", "2d", "1/3", "2/3", 0.1785], ["H", "1a", 0, 0, 0], ["H", "2d", "1/3", "2/3", 0.8568], ["I", "1b", 0, 0, 0.5]], "relaxed_in": "r²SCAN", "starting_structure": "a calculated one from the Materials Project", "slab": {"atoms": 36, "thickness_A": 23.0, "surface_cell": {"a": 4.24, "b": 7.34, "gamma": 90.0}}}, "values": {"surface_energy_J_per_m2": 0.4, "ionisation_energy_eV": 4.97, "electron_affinity_eV": 2.33, "ionisation_energy_hse06_eV": 5.24, "electron_affinity_hse06_eV": 2.25, "gap_at_face_eV": 2.34, "empty_surface_states_below_conduction_bottom_eV": 0.31, "tensile_surface_stress_averaged_over_directions_N_per_m": 0.2, "outer_atoms_move_out_from_slab_middle_A": {"I": -0.12}}, "ground_state": {"method": "r²SCAN", "program": "dft", "energy_above_hull_meV_per_atom": 2, "magnetic_order": "none"}, "run_times": {"this_property": ["The learned potential PET-OMat, first guess at the structure, which DFT may not use (6 atoms): 8 s on 4 vCPUs (Intel Xeon).", "The learned potential PET-OMat, screening and relaxations of candidate slabs, 3 runs (at most 128 atoms): from 38 s (1 face) to 2.9 min (12 faces) on 16 vCPUs, summing to 4.7 min.", "r²SCAN relaxation in a fixed cell, 5 runs (cell with vacuum): from 7 s (24 atoms, 12 k-points, 5 steps) to 77 s (84 atoms, 4 k-points, 4 steps) on 16 vCPUs, summing to 2.7 min.", "r²SCAN relaxation in a fixed cell (48 atoms, 6 k-points, cell with vacuum, 5 steps): 4 s on one H100 GPU.", "r²SCAN single point, 6 runs: from 4 s (12 atoms, 60 k-points) to 48 s (48 atoms, 4 k-points, cell with vacuum) on 4 vCPUs, summing to 1.9 min.", "r²SCAN single point, 6 runs (cell with vacuum): from 10 s (36 atoms, 15 k-points) to 40 s (84 atoms, 9 k-points) on 16 vCPUs, summing to 2.2 min.", "r²SCAN single point with band energies, 3 runs (cell with vacuum): from 41 s (36 atoms, 15 k-points, bands at 26 k-points) to 1.9 min (84 atoms, 9 k-points, bands at 20 k-points) on 16 vCPUs (Intel Xeon), summing to 3.7 min.", "r²SCAN single point with band energies, 2 runs (6 atoms, bands at 1 k-point): 5 s (81 k-points) and 5 s (75 k-points) on 4 vCPUs (Intel Xeon).", "HSE06 single point with band energies (6 atoms, 81 k-points, bands at 4 k-points): 9 s on 16 vCPUs (Intel Xeon).", "HSE06 single point, 3 runs (cell with vacuum): from 34 s (24 atoms, 6 k-points) to 2.0 min (60 atoms, 4 k-points) on 16 vCPUs (Intel Xeon), summing to 3.4 min.", "Together these used 4.6 vCPU-hours and 4 s of an H100.", "These runs were for 3 cuts of its faces together."]}}